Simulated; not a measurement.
{"formula": "LiAg4F7", "space_group": "P1", "property": "relaxed structure and formation energy", "method": {"name": "r²SCAN", "program": "dft", "known_error": "On oxides and halides in our tests, it missed measured formation enthalpies by 0.07 eV per atom and volumes by 1% on average. Its competing phases and elements may have used any of our builds. Put on one zero, their energies agreed within 0.13 meV per atom in nine of ten, but about one magnetic run in fifty ended in another state."}, "notes": ["The hull is built from a list of measured and predicted phases of these elements, in the same method. Most of those were relaxed by a learned potential and then loosely by DFT, which in a few left the potential's cell as it was.", "In our tests the cohesive energies of 22 transition metals missed by 0.4 eV per atom on average, and a compound carries its elements' errors in proportion.", "A label such as Ag1 counts that element's sites, in the structure's order.", "The formation energy is relative to bcc Li, fcc Ag and F₂ molecules.", "Our list of phases has no other structure of this formula, so none was compared.", "A non-collinear magnetic order, of which none was calculated, may be lower.", "Its gap is called direct or indirect in the zone of the magnetic cell, which is twice as large as the crystal's primitive cell and folds its bands.", "r²SCAN can choose the wrong magnetic order, or give one to a crystal that really has none."], "caution": "Some of these results are doubtful; see the notes after them.", "structure": {"cell": {"a": 3.233, "b": 5.592, "c": 9.355, "alpha": 107.89, "beta": 93.15, "gamma": 99.45}, "sites": [["Li", "1a", 0, 0, 0], ["Ag", "1a", 0.0183, 0.1988, 0.4102], ["Ag", "1a", 0.1855, 0.4624, 0.8521], ["Ag", "1a", 0.3979, 0.8274, 0.6254], ["Ag", "1a", 0.6854, 0.5787, 0.2076], ["F", "1a", 0.0686, 0.2457, 0.1953], ["F", "1a", 0.4157, 0.7814, 0.0454], ["F", "1a", -0.0071, 0.1836, 0.6367], ["F", "1a", 0.3171, 0.8827, 0.3694], ["F", "1a", 0.4865, 0.2047, 0.9248], ["F", "1a", 0.7349, 0.5214, 0.4695], ["F", "1a", 0.8744, 0.7314, 0.794]], "relaxed_in": "r²SCAN", "before_relaxation": {"source": "a calculated one from the Alexandria database", "space_group": "P1", "cell": {"a": 3.387, "b": 5.596, "c": 9.677, "alpha": 106.8, "beta": 95.75, "gamma": 96.59}, "sites": [["Li", "1a", 0, 0, 0], ["Ag", "1a", 0.0953, 0.1954, 0.4163], ["Ag", "1a", 0.1673, 0.4358, 0.8607], ["Ag", "1a", 0.5017, 0.8246, 0.622], ["Ag", "1a", 0.6646, 0.5656, 0.2117], ["F", "1a", 0.084, 0.241, 0.2019], ["F", "1a", 0.1344, 0.7089, 0.0677], ["F", "1a", 0.1391, 0.1952, 0.6399], ["F", "1a", 0.4069, 0.879, 0.3863], ["F", "1a", 0.4804, 0.1641, 0.9381], ["F", "1a", 0.8053, 0.5179, 0.4815], ["F", "1a", 0.8323, 0.7114, 0.7979]]}}, "values": {"formation_energy_eV_per_atom": -1.566, "energy_above_hull_meV_per_atom": 19, "cohesive_energy_eV_per_atom": 3.17, "band_gap_eV": 0.53, "gap_is_direct": false, "least_direct_gap_eV": 0.56, "density_g_per_cm3": 6.01, "volume_Å3_per_atom": 13.15, "magnetic_order": "antiferromagnetic", "kind_of_order_is_decided_in_this_method": true, "net_moment_μB_per_formula_unit": 0.0, "dimensions_of_bonding": 3, "is_polar": true, "nearest_neighbours_Å": {"Li–F": 1.89, "Ag–F": 2.09}, "neighbours": {"Li": "6 F at 1.89 to 2.36 Å [LiF₆ octahedron, uneven bonds, angles 79 to 98°]", "Ag1": "6 F (4 at 2.09 to 2.15 and 2 at 2.57 to 2.61 Å) [AgF₆ octahedron, uneven bonds, angles 81 to 103°]", "Ag2": "6 F (4 at 2.11 to 2.12 and 2 at 2.66 to 2.71 Å) [AgF₆ octahedron, uneven bonds, angles 71 to 106°]", "Ag3": "8 F (7 at 2.34 to 2.56 and 1 at 2.91 Å)", "Ag4": "7 F at 2.36 to 2.79 Å [1 more F at 3.12 Å]", "F1": "1 Li at 1.89 Å and 3 Ag (1 at 2.12, 1 at 2.38 and 1 at 2.47 Å)", "F2": "2 Li at 2.07 and 2.21 Å and 2 Ag at 2.11 and 2.36 Å", "F3": "4 Ag (2 at 2.12 to 2.15 and 2 at 2.50 to 2.54 Å, the nearest two 133° apart)", "F4": "5 Ag (1 at 2.10 and 4 at 2.42 to 2.57 Å)", "F5": "2 Li at 2.07 and 2.36 Å and 4 Ag (1 at 2.12 and 3 at 2.71 to 2.91 Å)", "F6": "5 Ag at 2.09 to 2.61 Å", "F7": "1 Li at 2.02 Å and 4 Ag (1 at 2.12 and 3 at 2.38 to 2.66 Å)"}, "shortest_distances_of_other_pairs_Å": {"Li–Ag": 3.07, "Li–Li": 3.23, "Ag–Ag": 3.23}, "lowest_mixture_of_other_formulas": [{"formula": "Ag3F4", "space_group": "I-42d", "share_of_atoms": 0.583, "formation_energy_eV_per_atom": -1.241, "structure_is_by_analogy": true}, {"formula": "AgF2", "space_group": "Pbca", "share_of_atoms": 0.25, "formation_energy_eV_per_atom": -1.328, "structure_is_from": "the Materials Project"}, {"formula": "LiF", "space_group": "Fm-3m", "share_of_atoms": 0.167, "formation_energy_eV_per_atom": -3.171, "structure_is_from": "the Materials Project"}], "energy_above_that_mixture_meV_per_atom": 19}, "notes_on_the_results": {"notes": ["DFT reaches this structure both by itself and after a learned potential has taken the relaxation's first steps. No distortion of lower symmetry was looked for, except any that an order of spins or orbitals brings, so the crystal may be unstable against one.", "The crystal's relaxation moved far from the starting structure.", "Through its 6 F, Li shares edges with 2 Li and 7 Ag, and corners with 5 Ag. Through its 6 to 8 F, each Ag shares faces with 0 to 2 Ag, edges with 0 to 3 Li and 6 to 8 Ag, and corners with 0 to 2 Li and 4 to 5 Ag.", "Without a U, the gap in r²SCAN of a compound with moments on an open d shell can be several times too narrow."]}, "run_times": {"relaxation_and_ground_state": ["The learned potential PET-MAD, first guess at the structure, which DFT may not use (12 atoms): 13 s on 4 vCPUs (Intel Xeon).", "r²SCAN single point, 5 runs (12 atoms): from 14 s (80 k-points, light settings) to 37 s (60 k-points, spin-polarised) on 4 vCPUs, summing to 2.1 min.", "r²SCAN single point, 42 runs (spin-polarised): from 9 s (12 atoms, 135 k-points, light settings) to 52 s (24 atoms, 75 k-points, light settings) on 16 vCPUs, summing to 14 min.", "r²SCAN relaxation, 6 runs (spin-polarised): from 11 s (12 atoms, 64 k-points, 2 steps) to 96 s (12 atoms, 264 k-points, 8 steps) on 16 vCPUs, summing to 5.2 min.", "r²SCAN relaxation (12 atoms, 120 k-points, spin-polarised, 10 steps): 5.3 min on 16 vCPUs (Intel Xeon).", "r²SCAN single point with band energies, 2 runs (24 atoms, 140 k-points, spin-polarised): 63 s (bands at 46 k-points) and 1.7 min (bands at 246 k-points) on 16 vCPUs.", "Together these used 7.3 vCPU-hours."]}}